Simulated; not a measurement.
{"property": "capture of carriers at a defect's level", "host": "wurtzite GaN", "formula": "GaN", "space_group": "P6_3mc", "defect": "In on a site of Ga next to an interstitial H", "symbol": "In_Ga–H_i", "level": "(0/-1)", "method": "Every value is calculated by DFT, and not measured, in our plane-wave PAW DFT code. Each is under its method's name: the screened hybrid HSE06; DD-r²SCAN, which is r²SCAN with a share of 1/ε∞ = 0.184 of unscreened exact exchange; the middle-range hybrid HISS; or plain r²SCAN, whose gap is too narrow. The cell has 156 sites, on r²SCAN's lattice, with one mean-value k-point and smooth cutoffs centred on 480 eV (HSE06 and HISS) and 510 eV (DD-r²SCAN and r²SCAN). Each charge's start came from a search of many sites, shapes and spins in r²SCAN and HSE06, on an earlier build. HSE06 relaxed those starts. To find two states that a downhill path joins, one charge's structure is then given the other charge and relaxed. Each method relaxed both states at those spins, and followed each along the line through the minima, with closed shells kept unpolarised. Lower electronic states were searched for at both minima's structures, and not at the other points. The points take a looser SCF tolerance than the default, which moved a test's energy by under 0.2 meV. Where the carrier leaves its orbital on the defect, the difference of the two curves is extended as a straight line. Levels have Kumagai and Oba's correction (Phys. Rev. B 89, 195205), and count from that method's own band edges. The ions beyond the cell are added, as a second vibration that a point charge displaces, to the relaxation energies, Huang–Rhys factors, light, barriers and cross-sections. Cross-sections follow Alkauskas, Yan and Van de Walle (Phys. Rev. B 90, 075202), on each method's anharmonic curves. All take HSE06's electron–phonon coupling with the bands within 26 meV of the edge, uncorrected for the cell's charge, and a point charge's Sommerfeld factor at HSE06's harmonic mean mass. That analysis is by our own code. There is no spin–orbit coupling, dispersion term, vibrational entropy or narrowing of the gap by vibrations.", "lab_check": {"result": "This kind missed most of the marks that were set before it was compared with measurements. Only its levels passed. The figures are HSE06's, mostly for Si, Ge and GaN, and no gate oxide or silicon nitride was checked.", "levels": "Passed in HSE06 and DD-r²SCAN, and missed in the other two. 55 of 57 were found, and missed by 0.13 eV on average (10% of the gap), and by up to 0.67. DD-r²SCAN's missed by 0.13, HISS's by 0.18 and r²SCAN's by 0.28. Differences within a host missed by 0.14 eV, which is 90% of their mean size, though those over 0.2 eV had the right sign in 93% of pairs. The only three in oxides (Ga₂O₃ and ZnO) were all about 0.4 eV too shallow (34 to 71% of their depth). HSE06's gaps of GaN and AlN are 8% too narrow, and the other hybrids' 5 to 16% too wide. Oxides' gaps may be further off.", "relaxation_energies": "Missed. 20 were too large by 0.17 eV on average (53% of the measured mean), as an offset and not a factor, and the other hybrids' were larger still. In GaN about 0.07 eV of that comes from how the measured ones are defined. Changes within a host were good to 28%, and those over 0.1 eV had the right sign in 96% of pairs. Ten phonon energies were 37% too low, largely as they leave out the ions beyond the cell.", "light": "Missed. All 16 energies were too low, by 0.45 eV on average (17%; DD-r²SCAN's missed by 12% and HISS's by 11%) and by up to 1.3 in ZnO, though changes over 0.2 eV within a host all had the right sign. Ten widths in GaN were within 11% on average, but their order was unreliable.", "cross_sections": "Missed badly. 30 of 44 got a value. The 16 that release under three times their relaxation energy were off by a median factor of 10, and by up to 10⁵. The other 14 were off by a median factor of about 6,000, and by up to 10¹⁰ or more, nearly all too low, as were all 7 at attractive centres.", "barriers": "Missed. The cross-sections' own had a value for only 11, which missed by 0.02 eV on average, or as much as their size. Of the 16 classical barriers on the curves, 8 were under 0.1 eV, and the rest were 0.12 to 2.3 eV. So a high barrier or a small cross-section here doesn't show that the real capture is slow."}, "known_error": "A random sample, of 69 levels of 25 defects, was repeated in HSE06 in a cell about twice as large, at one k-point. In gaps over 2 eV the levels moved by 0.3% of the gap on average, the relaxation energies by 1.5% of their mean and the barriers by 5% of theirs. In narrower gaps those were 1.3%, 7% and 27%, the last mostly in a few cases. Cross-sections typically moved under twofold, but at worst by over 10⁵ (in Ge). By the later, fuller set of those repeats, about one in nine distances between the minima, and one in seven Huang–Rhys factors, moved by 10% or more. Searching 26 crossings in all coordinates changed their barriers by about 20% of their mean, and lowered 5 by over 0.1 eV. In a small cell, VASP's HSE06 repeated 172 sums of the two relaxation energies to 0.3% of their mean in the wider gaps, and to 0.5% in the narrower. In one more it ended in another electronic state, and was 55% higher. A barrier that rests on an extended curve is rough. Searching 61 defects again, with three times the random moves, found a lower state at 7 of their 183 stable charges (4%).", "definitions": "Q is the mass-weighted distance along the straight line from the higher charge's minimum (x = 0) to the lower's (x = 1). A charge's relaxation energy is its energy at the other's structure above its own minimum. Its phonon energy is from the cell's curvature along Q about that minimum, and its Huang–Rhys factor counts the phonons in its relaxation. A barrier on the curves is the least classical energy at which the two states meet, with the carrier at its band's edge. Tunnelling or a crossing off the line can make a real activation energy far lower, and a repulsive centre's field adds to it. Marcus's is (released − λ)²/4λ, for the mean relaxation energy λ, where the two are within twofold. A capture is inverted if it releases more than the final charge's relaxation energy. Light's energies are vertical ones, between the level and that band's edge. They're given where they lie in the gap and both charges keep the carrier on the defect, and don't show that it glows. A width is at half height, for a Gaussian. It takes one vibration along the line for all those in the cell, and so is narrower than they would give wherever soft and stiff ones both take part. A cross-section is for direct capture by many phonons alone, into one final structure, and is the coefficient over √(3kT/m), with the density-of-states mass. It leaves out capture through excited or hydrogen-like states, other vibrations, Auger capture and light, so a real one can be far larger. The carrier is taken to be in its band, though many oxides trap holes by themselves. A host's atom between the sites, with an empty site beside it, has sometimes just swung aside by about 1 Å, with its bonds whole. A small v is a vacancy.", "notes_with_values_in_HSE06_unless_they_name_another_method": ["Some of these results are doubtful; see the notes after them."], "band_gap_eV": {"HSE06": 3.21, "DD-r²SCAN": 3.69, "HISS": 4.06, "r²SCAN": 2.36}, "level_above_valence_band_eV": {"HSE06": 1.92, "DD-r²SCAN": 2.14, "HISS": 2.28, "r²SCAN": 1.39}, "distance_between_the_minima_u½Å": {"HSE06": 2.02, "DD-r²SCAN": 2.1, "HISS": 2.11, "r²SCAN": 1.98}, "longest_move_of_an_atom_Å": {"HSE06": 0.24, "DD-r²SCAN": 0.25, "HISS": 0.27, "r²SCAN": 0.19}, "part_of_each_relaxation_energy_from_ions_beyond_the_cell_eV": 0.14, "states": [{"charge": 0, "net_spin_μB": 1, "structure_in_HSE06": "One In lies on a 4-fold site of Ga, with 1 H at 2.10 Å and 4 N at 2.10 to 2.14 Å. One H lies between the sites, with 3 Ga at 2.07 to 2.47 Å, 1 In at 2.10 Å and 4 N at 2.12 to 2.41 Å. Those two atoms are 2.10 Å apart.", "relaxation_energy_eV": {"HSE06": 0.77, "DD-r²SCAN": 0.8, "HISS": 0.9, "r²SCAN": 0.65}, "phonon_energy_meV": {"HSE06": 36, "DD-r²SCAN": 36, "HISS": 38, "r²SCAN": 33}, "Huang_Rhys_factor": {"HSE06": 19.0, "DD-r²SCAN": 20.0, "HISS": 21.0, "r²SCAN": 17.0}}, {"charge": -1, "net_spin_μB": 0, "structure_in_HSE06": "One In lies on a 4-fold site of Ga, with 1 H at 1.93 Å and 4 N at 2.13 to 2.15 Å. One H lies between the sites, with 2 Ga at 1.85 Å and 1 In at 1.93 Å. Those two atoms are 1.93 Å apart.", "relaxation_energy_eV": {"HSE06": 0.97, "DD-r²SCAN": 1.03, "HISS": 1.14, "r²SCAN": 0.83}, "phonon_energy_meV": {"HSE06": 43, "DD-r²SCAN": 43, "HISS": 45, "r²SCAN": 40}, "Huang_Rhys_factor": {"HSE06": 21.0, "DD-r²SCAN": 22.0, "HISS": 24.0, "r²SCAN": 19.0}}], "electron_capture": {"reaction": "In_Ga–H_i(0) + e⁻ → In_Ga–H_i(-1)", "centre": "neutral", "energy_released_eV": {"HSE06": 1.3, "DD-r²SCAN": 1.55, "HISS": 1.78, "r²SCAN": 0.98}, "barrier_on_the_curves_eV": {"HSE06": 0.03, "DD-r²SCAN": 0.06, "HISS": 0.08, "r²SCAN": 0.01}, "Marcus's_barrier_eV": {"HSE06": 0.05, "DD-r²SCAN": 0.11, "HISS": 0.14, "r²SCAN": 0.02}, "emitted_light_eV": {"HSE06": 0.33, "DD-r²SCAN": 0.52, "HISS": 0.64, "r²SCAN": 0.15}, "absorbed_light_that_frees_the_carrier_eV": {"HSE06": 2.06, "DD-r²SCAN": 2.35, "HISS": 2.68, "r²SCAN": 1.62}, "direct_multiphonon_cross_section_at_300_K_cm²": {"HSE06": 2.9e-14, "DD-r²SCAN": 1.2e-14, "HISS": 6.7e-15, "r²SCAN": 4.7e-14}, "its_range_among_the_hybrids_in_decades": 0.6, "in_HSE06": {"coupling_eV_per_u½Å": 0.11, "coupling_taken_at": "In_Ga–H_i(-1)", "Sommerfeld_factor_at_300_K": 1.0, "coefficient_at_300_K_cm³_per_s": 7.6e-07, "cross_section_cm²": {"150 K": 3.5e-14, "450 K": 2.6e-14}, "its_activation_energy_near_300_K_eV": -0.01}}, "hole_capture": {"reaction": "In_Ga–H_i(-1) + h⁺ → In_Ga–H_i(0)", "centre": "attractive", "energy_released_eV": {"HSE06": 1.92, "DD-r²SCAN": 2.14, "HISS": 2.28, "r²SCAN": 1.39}, "barrier_rests_on_an_extended_curve_in": "r²SCAN", "Marcus's_barrier_eV": {"HSE06": 0.32, "DD-r²SCAN": 0.41, "HISS": 0.39, "r²SCAN": 0.14}, "emitted_light_eV": {"HSE06": 1.15, "DD-r²SCAN": 1.34, "HISS": 1.38, "r²SCAN": 0.74}, "its_width_at_0_K_eV": {"HSE06": 0.42, "DD-r²SCAN": 0.42, "HISS": 0.45, "r²SCAN": 0.38}, "absorbed_light_that_frees_the_carrier_eV": {"HSE06": 2.89, "DD-r²SCAN": 3.17, "HISS": 3.42, "r²SCAN": 2.22}, "doubts_on_the_cross_section": "An attractive centre often captures much faster through its hydrogen-like states.", "direct_multiphonon_cross_section_at_300_K_cm²": {"HSE06": 1.7e-19, "DD-r²SCAN": 4.7e-21, "HISS": 6.4e-21, "r²SCAN": 6.5e-17}, "its_range_among_the_hybrids_in_decades": 1.6, "in_HSE06": {"coupling_eV_per_u½Å": 0.014, "coupling_taken_at": "In_Ga–H_i(0)", "Sommerfeld_factor_at_300_K": 12.0, "coefficient_at_300_K_cm³_per_s": 1.7e-12, "cross_section_cm²": {"150 K": 1.1e-19, "450 K": 4.3e-19}, "its_activation_energy_near_300_K_eV": 0.04}}, "agreement_between_methods": {"the_level_lies": {"in the gap's upper half": "HSE06, DD-r²SCAN, HISS and r²SCAN"}, "the_lower_barrier_on_the_curves_is": {"the electron's": "HSE06, DD-r²SCAN, HISS and r²SCAN"}, "the_electron's_capture_is": {"inverted": "HSE06, DD-r²SCAN, HISS and r²SCAN"}, "the_hole's_capture_is": {"inverted": "HSE06, DD-r²SCAN, HISS and r²SCAN"}, "range_of_λ_among_the_hybrids_as_percent_of_its_mean": 16}, "atoms_in_HSE06": {"orbital_that_takes_the_carrier": "By Löwdin's projections at x = 0.5 and one k-point, which can make like atoms differ, it has 40% on H1 (mostly s), 7% on N2 (mostly p), 7% on N3 (mostly p), 6% on N7 (mostly p), 6% on N6 (mostly p) and 6% on N5 (mostly p), and 3% on the half of the atoms that is furthest from the defect.", "bonds_and_near_distances_that_change_most_Å_from_0_to_-1": ["Ga1–H1 2.069 → 1.847", "Ga2–H1 2.070 → 1.851", "In1–H1 2.096 → 1.929", "Ga2–N9 1.940 → 2.015", "Ga1–N8 1.939 → 2.014", "N1–In1 2.099 → 2.139"], "columns": "atom | place at x = 0, in Å from the defect's middle | move to x = 1, in Å | moments at x = 0 and 1, in μB | Bader charges likewise", "nearest_atoms": ["In1 | -0.81 -0.47 -0.47 | 0.06 0.03 0.02 | 0.06 0.00 | 1.59 1.61", "H1 | 0.81 0.47 0.47 | 0.00 0.00 -0.24 | 0.34 0.00 | -0.12 -0.57", "Ga1 | 0.79 2.31 -0.46 | 0.00 -0.12 0.04 | 0.04 0.00 | 1.69 1.70", "Ga2 | 2.40 -0.47 -0.46 | -0.10 0.06 0.04 | 0.04 0.00 | 1.69 1.70", "N2 | -0.83 1.53 -1.16 | -0.04 0.03 -0.04 | 0.04 0.00 | -1.66 -1.68", "N3 | 0.91 -1.48 -1.16 | 0.00 -0.06 -0.04 | 0.04 0.00 | -1.66 -1.68", "N4 | 2.39 -0.48 1.52 | 0.03 -0.02 0.04 | 0.07 0.00 | -1.66 -1.67", "N5 | 0.78 2.31 1.52 | 0.00 0.04 0.04 | 0.07 0.00 | -1.66 -1.67", "N6 | -0.83 -0.48 1.67 | -0.02 -0.01 0.03 | 0.07 0.00 | -1.65 -1.67", "N7 | 2.39 1.38 -1.11 | 0.06 0.03 -0.05 | 0.04 0.00 | -1.67 -1.69", "Ga3 | 2.38 1.37 2.15 | -0.02 -0.01 -0.01 | 0.01 0.00 | 1.69 1.69", "N8 | 0.79 4.15 -1.09 | 0.00 -0.04 0.02 | 0.00 0.00 | -1.69 -1.68", "N9 | 3.99 -1.39 -1.09 | -0.04 0.02 0.02 | 0.00 0.00 | -1.69 -1.68"]}, "curves_in_HSE06": {"columns": "x | Q in u½Å | the cell's energy in eV above its own minimum, of In_Ga–H_i(0) | of In_Ga–H_i(-1). Brackets mark a point that the curve leaves out, as one charge's electrons are changing their state there or before it, and a dash one that wasn't obtained.", "points": ["-2.01 | -4.06 | 2.582 | (4.966)", "-1.46 | -2.96 | 1.395 | (3.791)", "-0.96 | -1.94 | 0.601 | (2.700)", "-0.47 | -0.95 | 0.143 | 1.671", "0.00 | 0.00 | 0.000 | 0.828", "0.25 | 0.51 | 0.040 | 0.479", "0.50 | 1.01 | 0.158 | 0.218", "0.75 | 1.52 | 0.353 | 0.056", "1.00 | 2.02 | 0.624 | 0.000", "1.40 | 2.83 | 1.211 | 0.148", "1.80 | 3.64 | 2.005 | 0.607", "2.21 | 4.46 | (3.028) | 1.404", "2.63 | 5.33 | (4.314) | 2.599"]}, "host_crystal": {"primitive_cell_Å": ["3.1839 0.0000 0.0000", "-1.5920 2.7574 0.0000", "0.0000 0.0000 5.1846"], "supercell_matrix": [[3, -1, 1], [-2, -3, 2], [1, -2, -2]], "nearest_image_Å": 12.6, "means_over_directions_in_r²SCAN": {"optical_permittivity": 5.43, "static_permittivity": 9.95, "mean_longitudinal_optical_phonon_meV": 91}, "masses_of_one_band_and_valley_in_HSE06": {"electron": {"density_of_states": 0.2, "harmonic_mean": 0.2}, "hole": {"density_of_states": 1.4, "harmonic_mean": 0.51}}}, "notes_on_the_results": {"notes_with_values_in_HSE06_unless_they_name_another_method": ["This In_Ga–H_i(0) lies 0.28 eV above the lowest that was found at that charge, and so is metastable. The level between the two charges' lowest states is at 2.19 eV from the valence band's edge.", "In_Ga–H_i(0) is never the lowest charge (a negative U), by at least 0.63 eV: +1 and -1 are equal at 2.83 eV from the valence band's edge.", "In the search for starts this pair at 0 lay above its separated parts at every Fermi level, so there it isn't bound, and would last only while they can't move."]}, "run_times": ["HSE06 relaxation and search for lower electronic states in our DFT code, 4 runs (157 atoms): 23 to 40 s each on one H100.", "HSE06 in our DFT code: both charges' relaxations, the points of both curves, and the searches for lower electronic states (157 atoms): 162 s on one H100.", "HSE06 relaxation of the perfect supercell, and band edges in the primitive cell, in our DFT code (156 atoms): 19 s on one H200.", "HSE06 electron–phonon couplings with the band edges in our DFT code (157 atoms): 155 s on one H100.", "DD-r²SCAN in our DFT code: both charges' relaxations, the points of both curves, and the searches for lower electronic states (157 atoms): 200 s on one H100.", "DD-r²SCAN relaxation of the perfect supercell, and band edges in the primitive cell, in our DFT code (156 atoms): 17 s on one H200.", "HISS in our DFT code: both charges' relaxations, the points of both curves, and the searches for lower electronic states (157 atoms): 206 s on one H100.", "HISS relaxation of the perfect supercell, and band edges in the primitive cell, in our DFT code (156 atoms): 28 s on one H200.", "r²SCAN in our DFT code: both charges' relaxations, the points of both curves, and the searches for lower electronic states (157 atoms): 713 s on 32 vCPUs (AMD EPYC 9755).", "r²SCAN relaxation of the perfect supercell, and band edges in the primitive cell, in our DFT code (156 atoms): 12 s on one H200."]}